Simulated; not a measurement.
{"formula": "Zn2I3Br", "space_group": "Pmm2", "property": "electric field gradients and quadrupole couplings", "method": {"name": "r²SCAN+rVV10", "program": "dft", "known_error": "In our tests on 74 crystals, 83 quadrupole couplings of various elements lay typically 10% from the measured ones, and within 25% four times in five, though small ones can be far off."}, "notes": ["The gradients are for atoms at rest. Vzz is the tensor's principal value of largest size. A coupling is the size of eQVzz/h, for the isotope's tabulated quadrupole moment Q (Stone, IAEA, INDC(NDS)-0833, 2021). A site's number counts its element's sites in the structure's order.", "Spin–orbit coupling is left out, which can move the gradients at and beside I. In our tests it moved some heavy elements' by next to nothing, and Bi's in Bi₂Se₃ by over half.", "The remaining notes are on the crystal's structure and ground state.", "The gap of a halide in r²SCAN+rVV10 is typically 25 to 35% too narrow, by our tests.", "With spin–orbit coupling a gap in r²SCAN+rVV10 is usually too narrow, so it needn't be nearer the real one than the gap without."], "caution": "Some of these results are doubtful; see the notes after them.", "values": {"sites": {"Zn1": {"Vzz_1e21_V_per_m2": 0.82, "asymmetry": 0.07, "isotope": "67Zn", "quadrupole_coupling_size_MHz": 2.43, "highest_NQR_line_MHz": 0.727}, "Zn2": {"Vzz_1e21_V_per_m2": -0.5, "asymmetry": 0.86, "isotope": "67Zn", "quadrupole_coupling_size_MHz": 1.47, "highest_NQR_line_MHz": 0.399}, "I1": {"Vzz_1e21_V_per_m2": -41.8, "asymmetry": 0.44, "isotope": "127I", "quadrupole_coupling_size_MHz": 696, "highest_NQR_line_MHz": 202}, "I2": {"Vzz_1e21_V_per_m2": -43.6, "asymmetry": 0.54, "isotope": "127I", "quadrupole_coupling_size_MHz": 725, "highest_NQR_line_MHz": 207}, "I3": {"Vzz_1e21_V_per_m2": -42.4, "asymmetry": 0.56, "isotope": "127I", "quadrupole_coupling_size_MHz": 705, "highest_NQR_line_MHz": 201}, "Br": {"Vzz_1e21_V_per_m2": -26.7, "asymmetry": 0.99, "isotope": "79Br", "quadrupole_coupling_size_MHz": 199, "highest_NQR_line_MHz": 115}}}, "structure": {"cell": {"a": 4.05, "b": 4.123, "c": 12.13}, "sites": [["Zn", "1a", 0, 0, 0], ["Zn", "1d", 0.5, 0.5, 0.4823], ["I", "1b", 0, 0.5, 0.3473], ["I", "1b", 0, 0.5, 0.8684], ["I", "1c", 0.5, 0, 0.6154], ["Br", "1c", 0.5, 0, 0.1148]], "relaxed_in": "r²SCAN+rVV10", "starting_structure": "a calculated one from the Open Quantum Materials Database"}, "ground_state": {"method": "r²SCAN+rVV10", "program": "dft", "energy_above_hull_meV_per_atom": 11, "magnetic_order": "none"}, "notes_on_the_results": {"notes": ["By Löwdin's projections, Br's p orbital along the axis of Vzz holds 1.98 electrons, and the two across it 1.81 each on average. These counts move charge from anions to cations, so they compare only between sites with like neighbours, and to about 0.03 electron. In our tests an imbalance of under 0.2 electron followed the gradient poorly.", "Where the asymmetry is near 1, Vzz's sign and axis say little."]}, "run_times": {"this_property": ["r²SCAN+rVV10 single point with electric field gradients (6 atoms, 196 k-points): 18 s on 4 vCPUs (Intel Xeon).", "r²SCAN+rVV10 single point (6 atoms, 196 k-points): 22 s on 4 vCPUs (Intel Xeon).", "Together these used 2.7 vCPU-minutes."]}}